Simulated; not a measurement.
{"formula": "Cr2IrTe6", "space_group": "C2/m", "property": "relaxed structure and formation energy", "method": {"name": "r²SCAN+rVV10", "program": "dft", "known_error": "On layered crystals in our tests, it missed measured formation enthalpies by 0.08 eV per atom and volumes by 1.9% on average. Its competing phases and elements may have used any of our builds. Put on one zero, their energies agreed within 0.13 meV per atom in nine of ten, but about one magnetic run in fifty ended in another state."}, "notes": ["A learned potential took the relaxation's first steps, and DFT finished it. No distortion of lower symmetry was looked for, except any that an order of spins or orbitals brings, so the crystal may be unstable against one.", "The values with spin–orbit coupling rest on a further run, with no atom moved and the spins started along c. All the others leave it out.", "The hull is built from a list of measured and predicted phases of these elements, in the same method. Most of those were relaxed by a learned potential and then loosely by DFT, which in a few left the potential's cell as it was.", "In our tests the cohesive energies of 22 transition metals missed by 0.4 eV per atom on average, and a compound carries its elements' errors in proportion.", "The states at the Fermi level are averaged over about 0.1 eV.", "A label such as Te1 counts that element's sites, in the structure's order.", "Our list of phases has no other structure of this formula, so none was compared.", "r²SCAN+rVV10 can give a metal moments that are too large, or that the real one lacks, and can choose the wrong order."], "values": {"formation_energy_eV_per_atom": -0.323, "energy_above_hull_meV_per_atom": 56, "cohesive_energy_eV_per_atom": 3.67, "band_gap_eV": 0.0, "states_at_fermi_level_per_eV_per_atom": 0.51, "unenhanced_sommerfeld_coefficient_mJ_per_K2_per_mol_of_atoms": 1.2, "density_g_per_cm3": 7.66, "volume_Å3_per_atom": 25.56, "magnetic_order": "antiferromagnetic", "kind_of_order_is_decided_in_this_method": true, "net_moment_μB_per_formula_unit": 0.0, "formation_energy_with_spin_orbit_eV_per_atom": -0.324, "band_gap_with_spin_orbit_eV": 0.0, "states_at_fermi_level_with_spin_orbit_per_eV_per_atom": 0.51, "dimensions_of_bonding": 2, "is_polar": false, "nearest_neighbours_Å": {"Ir–Te": 2.66, "Cr–Te": 2.7}, "neighbours": {"Cr": "6 Te (3 at 2.70 and 3 at 2.71 Å) [CrTe₆ octahedron, angles 85 to 93°]", "Ir": "6 Te (4 at 2.66 and 2 at 2.67 Å) [IrTe₆ octahedron, angles 85 to 95°]", "Te1": "1 Ir at 2.67 Å and 2 Cr at 2.71 Å", "Te2": "3 Cr at 2.70 Å", "Te3": "2 Ir at 2.66 Å and 1 Cr at 2.71 Å"}, "shortest_distances_of_other_pairs_Å": {"Cr–Cr": 3.77, "Ir–Ir": 3.91, "Cr–Ir": 3.93}, "lowest_mixture_of_other_formulas": [{"formula": "Cr5Te8", "space_group": "C2/m", "share_of_atoms": 0.578, "formation_energy_eV_per_atom": -0.442, "structure_is_from": "the Materials Project"}, {"formula": "IrTe3", "space_group": "P2_1/c", "share_of_atoms": 0.356, "formation_energy_eV_per_atom": -0.284, "structure_is_by_analogy": true}, {"formula": "IrTe2", "space_group": "C2/m", "share_of_atoms": 0.067, "formation_energy_eV_per_atom": -0.341, "structure_is_from": "the Materials Project"}], "energy_above_that_mixture_meV_per_atom": 56}, "structure": {"cell": {"a": 13.497, "b": 3.91, "c": 8.896, "beta": 101.44}, "sites": [["Cr", "4i", 0.3294, 0, 0.6616], ["Ir", "2a", 0, 0, 0], ["Te", "4i", 0.0291, 0, 0.3054], ["Te", "4i", 0.3099, 0, 0.3532], ["Te", "4i", 0.3641, 0, 0.9728]], "relaxed_in": "r²SCAN+rVV10", "before_relaxation": {"source": "a calculated one from the Alexandria database", "space_group": "C2/m", "cell": {"a": 13.744, "b": 3.885, "c": 9.056, "beta": 103.38}, "sites": [["Cr", "4i", 0.3219, 0, 0.6496], ["Ir", "2a", 0, 0, 0], ["Te", "4i", 0.0362, 0, 0.3038], ["Te", "4i", 0.3149, 0, 0.3533], ["Te", "4i", 0.3624, 0, 0.9594]]}}, "notes_on_the_results": {"notes": ["Through its 6 Te, Cr shares edges with 4 Cr and 2 Ir. Through its 6 Te, Ir shares edges with 4 Cr and 2 Ir.", "The strongest bonds, judged by their lengths, form layers, and the shortest contact between those is Te–Te at 3.60 Å.", "The formation energy is relative to antiferromagnetic bcc Cr, fcc Ir and trigonal Te."]}, "run_times": {"relaxation_and_ground_state": ["The learned potential PET-OMat, first guess at the structure, which DFT may not use (9 atoms): 10 s on 4 vCPUs (AMD EPYC).", "r²SCAN+rVV10 single point (9 atoms, 48 k-points, spin-polarised): 15 s on 4 vCPUs (AMD EPYC).", "r²SCAN+rVV10 single point, 17 runs (light settings): from 5 s (9 atoms, 200 k-points) to 44 s (18 atoms, 120 k-points, spin-polarised) on 16 vCPUs (AMD EPYC), summing to 6.1 min.", "r²SCAN+rVV10 relaxation, 7 runs (spin-polarised): from 35 s (9 atoms, 200 k-points, 7 steps) to 85 s (18 atoms, 120 k-points, 6 steps) on 16 vCPUs (AMD EPYC), summing to 6.7 min.", "r²SCAN+rVV10 single point with band energies (18 atoms, 240 k-points, bands at 157 k-points, spin-polarised): 2.2 min on 16 vCPUs (AMD EPYC).", "r²SCAN+rVV10 single point with density of states (18 atoms, 48 k-points, 384-point k-mesh for the density of states, spin-polarised): 46 s on 16 vCPUs (AMD EPYC).", "r²SCAN+rVV10+SOC single point with density of states (18 atoms, 48 k-points, 384-point k-mesh for the density of states): 2.0 min on 16 vCPUs (AMD EPYC).", "Together these used 4.8 vCPU-hours."]}}